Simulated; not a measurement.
{"formula": "Ca6Ag5", "space_group": "Immm", "property": "optical response and colour of a metal", "method": {"name": "r²SCAN", "program": "dft", "known_error": "In our tests on 21 metals, its reflectance near 633 nm missed the measured one by 4 percentage points in the median, but by 19 to 28 in copper, TiN and AuAl₂, and in an earlier test by 38 in VN."}, "notes": ["The spectrum is that of independent particles, without local fields or spin–orbit coupling. The free electrons' damping isn't calculated, but taken as 0.1 eV. The transitions between bands are smeared by 0.1 eV, and their lifetimes, which would smooth peaks and dips, are left out.", "A reflectance is a flat surface's at normal incidence, and the colour is that of its mirror reflection in daylight. They and ε are means over polarisations. The film is free-standing and has that mean ε, and the sunlight is AM1.5G. The sphere is far smaller than the wavelength, and a value for a range is a mean over photon energy.", "r²SCAN puts the filled d bands of Ag too high, so any transitions from them begin too low, in a true metal by some tenths of an eV.", "The lowest plasmon is taken as the first energy at which ε₁ rises through zero with an ε₂ under 2, or under 5 if that zero is sharp. The strongest peak of energy loss can lie far higher."], "values": {"unscreened_plasma_energy_of_free_electrons_eV": 4.02, "least_unscreened_plasma_energy_over_polarisations_eV": 3.56, "polarisation_of_plasmon_and_onset": "along b", "lowest_plasmon_eV": 7.15, "interband_onset_eV": null, "reflectance_percent": {"450 nm": 60, "550 nm": 67, "633 nm": 70, "650 nm": 71}, "permittivity_at_633_nm": {"ε1": -8.6, "ε2": 6.4}, "interband_ε2": {"0.5 eV": 89, "0.75 eV": 42, "1 eV": 18, "1.25 eV": 11, "1.5 eV": 7.4, "2 eV": 6.1, "3 eV": 2.6, "5 eV": 2.5}, "plasmonic_quality_−ε1/ε2_at_633_nm": 1.3, "colour_CIELAB": {"L*": 85, "a*": -1, "b*": 6, "C*": 6}, "sunlight_absorbed_by_an_opaque_piece_percent": 27, "daylight_through_a_10_nm_film_percent": 52, "width_of_hyperbolic_range_eV": 0.0, "absorption_of_a_small_sphere_in_water_um2_per_um3": {"400 to 700 nm": 57, "700 to 1350 nm": 5.2}, "mean_interband_ε2_from_800_to_2500_nm": 27}, "structure": {"cell": {"a": 5.239, "b": 7.336, "c": 15.543}, "sites": [["Ca", "4g", 0, 0.2491, 0], ["Ca", "8l", 0, 0.2499, 0.3335], ["Ag", "2b", 0, 0.5, 0.5], ["Ag", "4i", 0, 0, 0.1666], ["Ag", "4j", 0.5, 0, 0.3307]], "relaxed_in": "r²SCAN", "starting_structure": "a calculated one from the Alexandria database"}, "ground_state": {"method": "r²SCAN", "program": "dft", "energy_above_hull_meV_per_atom": 52, "magnetic_order": "none"}, "notes_on_the_results": {"notes": ["The free electrons' plasma energy is 4.02 eV (3.6 along a, 4.7 along b and 3.7 along c). The plasmon is given for light polarised along b, where the crystal conducts best. That polarisation's ε₁ first rises through zero at 3.77 eV, but with an ε₂ of 2.2 that is too damped to count as a plasmon. With such a loss a zero counts only if its width is under a fifth of its energy, and this one's width is 0.95 eV. The lowest zero that is sharp, or has little loss, is the plasmon at 7.15 eV. By axis, the lowest plasmons are: none under 8 eV (a zero at 3.66 eV is too damped) along a, 7.15 eV (a zero at 3.77 eV is too damped) along b and 7.13 eV (a zero at 3.79 eV is too damped) along c.", "Up to 8 eV, the mean ε₂ of the transitions between bands has local peaks of 4.0 at 4.2 eV and 3.7 at 5.9 eV. For light polarised along b, the ε₂ of the transitions between bands is already over 1 at 0.3 eV, the lowest energy that is looked at, so no onset is given. A clear window, in which it stays under 1 just above the plasmon, is looked for only where the plasmon lies under 5 eV.", "At 633 nm, depending on the polarisation, it reflects 68% along a, 73% along b and 69% along c, a contrast of 4 points by the unrounded values.", "Between 0.5 and 5 eV, a small sphere of it in water absorbs with its most prominent peak at 2.99 eV, where its cross-section for each volume is 111 μm² per μm³ and ε is −3.0 + 2.6i for the polarisation that absorbs most. The sphere's plasmon needs ε₁ near −3.5 and a small ε₂.", "From 3.66 eV to 3.78 eV, ε₁ is negative for one polarisation and positive for another, and that is the widest of several such stretches. But to count as hyperbolic it has to be larger in size than ε₂ in both, and no such range is 0.05 eV wide. Within that stretch it comes nearest at 3.74 eV, where ε is 0.29 + 2.6i along a, −0.14 + 2.2i along b and −0.24 + 2.1i along c."]}, "run_times": {"this_property": ["r²SCAN single point with independent-particle optics (11 atoms, 192 k-points, 96-point k-mesh for the optics, 191 bands, k·p interpolation between the k-points): 3.0 min on 4 vCPUs (AMD EPYC)."]}}